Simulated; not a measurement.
{"series": "Dopants on 6.25% of the Zn sites of Zn₂SnO₄ (1.5×10²¹ cm⁻³)", "what_changes": "the dopant", "about": "These values are gathered from the members' own records, and the series may have further members that aren't given here. A pair of members is compared in the methods that have both. The methods disagree on it if two put it in opposite orders, each by more than any stated margin, and it's otherwise too close to tell if one is within that margin. Signs are counted likewise. A percentage is null where the mean size is within the margin. Agreement between methods doesn't show that they're right.", "quantities": [{"quantity": "free electrons for each dopant, with holes negative", "methods_and_checks": ["Plane-wave PAW calculations in VASP 6.6.1 (our patched build) of ordered supercells with the undoped lattice, on r²SCAN's structures (with rVV10 in a layered host), with no spin–orbit coupling. Our own script unfolds their bands onto the host's."], "members": [{"member": "Al", "note": "It takes the site Zn 4a, beside 6 O.", "HSE06": 1.0, "r²SCAN": 1.0, "TASK": 1.0, "LAK": 1.0}, {"member": "Si", "note": "It takes the site Zn 4c, beside 4 O. Another site or form lies close, and the other methods might prefer it.", "HSE06": 2.0, "r²SCAN": 2.0, "TASK": 2.0, "LAK": 2.0}, {"member": "Ti", "note": "It takes the site Zn 4a, beside 6 O. In HSE06, r²SCAN, TASK and LAK it has a moment. In HSE06, r²SCAN, TASK and LAK its effect on the Fermi level is uncertain. In TASK it mixes so much with the band that its mass is rough.", "HSE06": 1.0, "r²SCAN": 1.0, "TASK": 1.0, "LAK": 1.0}, {"member": "Ga", "note": "It takes the site Zn 4a, beside 6 O. Another site or form lies close, and the other methods might prefer it.", "HSE06": 1.0, "r²SCAN": 1.0, "TASK": 1.0, "LAK": 1.0}, {"member": "Ge", "note": "It takes the site Zn 4c, beside 4 O. Another site or form lies close, and the other methods might prefer it. In HSE06, r²SCAN, TASK and LAK a band edge isn't well defined.", "HSE06": 0.0, "r²SCAN": 0.0, "TASK": 0.0, "LAK": 0.0}, {"member": "Zr", "note": "It takes the site Zn 4a, beside 6 O. Another site or form lies close, and the other methods might prefer it.", "HSE06": 2.0, "r²SCAN": 2.0, "TASK": 2.0, "LAK": 2.0}, {"member": "Mo", "note": "It takes the site Zn 4a, beside 6 O. In HSE06, r²SCAN, TASK and LAK it has a moment.", "HSE06": 1.0, "r²SCAN": 1.0, "TASK": 1.0, "LAK": 1.0}, {"member": "In", "note": "It takes the site Zn 4a, beside 6 O. Another site or form lies close, and the other methods might prefer it.", "HSE06": 1.0, "r²SCAN": 1.0, "TASK": 1.0, "LAK": 1.0}, {"member": "Sb", "note": "It takes the site Zn 4c, beside 4 O. In HSE06, r²SCAN, TASK and LAK its effect on the Fermi level is uncertain.", "HSE06": 1.0, "r²SCAN": 1.0, "TASK": 1.0, "LAK": 1.0}, {"member": "Ce", "note": "It takes the site Zn 4c, beside 4 O. In HSE06, r²SCAN, TASK and LAK it has a moment.", "HSE06": 1.0, "r²SCAN": 1.0, "TASK": 1.0, "LAK": 1.0}, {"member": "Hf", "note": "It takes the site Zn 4a, beside 6 O. Another site or form lies close, and the other methods might prefer it.", "HSE06": 2.0, "r²SCAN": 2.0, "TASK": 2.0, "LAK": 2.0}, {"member": "Ta", "note": "It takes the site Zn 4a, beside 6 O. It lowers its site's symmetry to the point group 1. In HSE06, r²SCAN, TASK and LAK it has a moment. In r²SCAN, TASK and LAK its carriers are neither clearly free nor clearly bound. In HSE06, r²SCAN, TASK and LAK a band edge isn't well defined.", "HSE06": 0.0}, {"member": "W", "note": "It takes the site Zn 4a, beside 6 O. In HSE06, r²SCAN, TASK and LAK it has a moment.", "HSE06": 1.0, "r²SCAN": 1.0, "TASK": 1.0, "LAK": 1.0}], "agreement": {"margin": 0.15, "all methods": {"on_each_member's_sign": {"agree": 11, "disagree": 0, "too_close_to_tell": 1}, "on_each_pair's_order": {"agree": 35, "disagree": 0, "too_close_to_tell": 31}}, "r²SCAN against HSE06": {"on_each_member's_sign": {"agree": 11, "disagree": 0, "too_close_to_tell": 1}, "on_each_pair's_order": {"agree": 35, "disagree": 0, "too_close_to_tell": 31}, "mean_difference": 0.0, "mean_absolute_difference_as_percent_of_the_mean_size": 0.0, "mean_absolute_difference_in_changes_between_members_as_percent_of_their_mean_size": 0.0}, "TASK against HSE06": {"on_each_member's_sign": {"agree": 11, "disagree": 0, "too_close_to_tell": 1}, "on_each_pair's_order": {"agree": 35, "disagree": 0, "too_close_to_tell": 31}, "mean_difference": 0.0, "mean_absolute_difference_as_percent_of_the_mean_size": 0.0, "mean_absolute_difference_in_changes_between_members_as_percent_of_their_mean_size": 0.0}, "LAK against HSE06": {"on_each_member's_sign": {"agree": 11, "disagree": 0, "too_close_to_tell": 1}, "on_each_pair's_order": {"agree": 35, "disagree": 0, "too_close_to_tell": 31}, "mean_difference": 0.0, "mean_absolute_difference_as_percent_of_the_mean_size": 0.0, "mean_absolute_difference_in_changes_between_members_as_percent_of_their_mean_size": 0.0}}}, {"quantity": "the gap between the cell's own filled and empty bands, at the undoped lattice, in eV", "methods_and_checks": ["Plane-wave PAW calculations in VASP 6.6.1 (our patched build) of ordered supercells with the undoped lattice, on r²SCAN's structures (with rVV10 in a layered host), with no spin–orbit coupling. Our own script unfolds their bands onto the host's. It's over the k-points that were run, and counts the dopant's own bands. It's negative where they overlap, and isn't given where the carriers are clearly free or a band is partly filled."], "members": [{"member": "Al", "note": "It takes the site Zn 4a, beside 6 O."}, {"member": "Si", "note": "It takes the site Zn 4c, beside 4 O. Another site or form lies close, and the other methods might prefer it."}, {"member": "Ti", "note": "It takes the site Zn 4a, beside 6 O. In HSE06, r²SCAN, TASK and LAK it has a moment. In HSE06, r²SCAN, TASK and LAK its effect on the Fermi level is uncertain. In TASK it mixes so much with the band that its mass is rough."}, {"member": "Ga", "note": "It takes the site Zn 4a, beside 6 O. Another site or form lies close, and the other methods might prefer it."}, {"member": "Ge", "note": "It takes the site Zn 4c, beside 4 O. Another site or form lies close, and the other methods might prefer it. In HSE06, r²SCAN, TASK and LAK a band edge isn't well defined.", "HSE06": 1.63, "r²SCAN": 1.076, "TASK": 1.493, "LAK": 1.175}, {"member": "Zr", "note": "It takes the site Zn 4a, beside 6 O. Another site or form lies close, and the other methods might prefer it."}, {"member": "Mo", "note": "It takes the site Zn 4a, beside 6 O. In HSE06, r²SCAN, TASK and LAK it has a moment."}, {"member": "In", "note": "It takes the site Zn 4a, beside 6 O. Another site or form lies close, and the other methods might prefer it."}, {"member": "Sb", "note": "It takes the site Zn 4c, beside 4 O. In HSE06, r²SCAN, TASK and LAK its effect on the Fermi level is uncertain."}, {"member": "Ce", "note": "It takes the site Zn 4c, beside 4 O. In HSE06, r²SCAN, TASK and LAK it has a moment."}, {"member": "Hf", "note": "It takes the site Zn 4a, beside 6 O. Another site or form lies close, and the other methods might prefer it."}, {"member": "Ta", "note": "It takes the site Zn 4a, beside 6 O. It lowers its site's symmetry to the point group 1. In HSE06, r²SCAN, TASK and LAK it has a moment. In r²SCAN, TASK and LAK its carriers are neither clearly free nor clearly bound. In HSE06, r²SCAN, TASK and LAK a band edge isn't well defined.", "HSE06": 0.234, "TASK": 0.045}, {"member": "W", "note": "It takes the site Zn 4a, beside 6 O. In HSE06, r²SCAN, TASK and LAK it has a moment."}], "agreement": {"margin": 0.01, "all methods": {"on_each_member's_sign": {"agree": 2, "disagree": 0}, "on_each_pair's_order": {"agree": 1, "disagree": 0}}, "TASK against HSE06": {"on_each_member's_sign": {"agree": 2, "disagree": 0}, "on_each_pair's_order": {"agree": 1, "disagree": 0}, "mean_difference": -0.163, "mean_absolute_difference_as_percent_of_the_mean_size": 17.5, "mean_absolute_difference_in_changes_between_members_as_percent_of_their_mean_size": 3.7}}}, {"quantity": "the change in the gap between the host's band edges, at the undoped lattice, in eV", "methods_and_checks": ["Plane-wave PAW calculations in VASP 6.6.1 (our patched build) of ordered supercells with the undoped lattice, on r²SCAN's structures (with rVV10 in a layered host), with no spin–orbit coupling. Our own script unfolds their bands onto the host's. None of these functionals has the carriers' dynamical screening, which narrows a real doped crystal's gap, and only the hybrid has part of their exchange. The gap's narrowing by carriers missed our check: for Si in β-Ga₂O₃ and Zn in GaAs, HSE06 gave only about 12% of that inferred from measurements, and the meta-GGAs about 5%. It missed our check on the differences between one host's dopants. The array's shape matters. For 147 dopants in two shapes of cell, scaled to one concentration, r²SCAN's change of gap differed by a median of 0.012 eV (28% of it), and for one in ten by over 0.04 eV, or more than its own size. The edges are the host's own, at 0.56 of the way from Γ to Z and at Γ, and each is the mean of any states that the dopant splits, at one k-point of the cell. Its own states, a split-off one or another valley may lie further into the gap."], "members": [{"member": "Al", "note": "It takes the site Zn 4a, beside 6 O.", "HSE06": -0.172, "r²SCAN": -0.002, "TASK": -0.033, "LAK": 0.001}, {"member": "Si", "note": "It takes the site Zn 4c, beside 4 O. Another site or form lies close, and the other methods might prefer it.", "HSE06": -0.406, "r²SCAN": -0.138, "TASK": -0.211, "LAK": -0.132}, {"member": "Ti", "note": "It takes the site Zn 4a, beside 6 O. In HSE06, r²SCAN, TASK and LAK it has a moment. In HSE06, r²SCAN, TASK and LAK its effect on the Fermi level is uncertain. In TASK it mixes so much with the band that its mass is rough.", "HSE06": -0.057, "r²SCAN": 0.086, "TASK": 0.047, "LAK": 0.092}, {"member": "Ga", "note": "It takes the site Zn 4a, beside 6 O. Another site or form lies close, and the other methods might prefer it.", "HSE06": -0.187, "r²SCAN": -0.043, "TASK": -0.079, "LAK": -0.037}, {"member": "Ge", "note": "It takes the site Zn 4c, beside 4 O. Another site or form lies close, and the other methods might prefer it. In HSE06, r²SCAN, TASK and LAK a band edge isn't well defined."}, {"member": "Zr", "note": "It takes the site Zn 4a, beside 6 O. Another site or form lies close, and the other methods might prefer it.", "HSE06": -0.207, "r²SCAN": 0.023, "TASK": -0.049, "LAK": 0.035}, {"member": "Mo", "note": "It takes the site Zn 4a, beside 6 O. In HSE06, r²SCAN, TASK and LAK it has a moment.", "HSE06": -0.061, "r²SCAN": 0.091, "TASK": 0.038, "LAK": 0.094}, {"member": "In", "note": "It takes the site Zn 4a, beside 6 O. Another site or form lies close, and the other methods might prefer it.", "HSE06": -0.204, "r²SCAN": -0.058, "TASK": -0.101, "LAK": -0.049}, {"member": "Sb", "note": "It takes the site Zn 4c, beside 4 O. In HSE06, r²SCAN, TASK and LAK its effect on the Fermi level is uncertain.", "HSE06": 0.438, "r²SCAN": 0.638, "TASK": 0.451, "LAK": 0.618}, {"member": "Ce", "note": "It takes the site Zn 4c, beside 4 O. In HSE06, r²SCAN, TASK and LAK it has a moment.", "HSE06": 0.003, "r²SCAN": 0.149, "TASK": 0.11, "LAK": 0.161}, {"member": "Hf", "note": "It takes the site Zn 4a, beside 6 O. Another site or form lies close, and the other methods might prefer it.", "HSE06": -0.235, "r²SCAN": 0.001, "TASK": -0.073, "LAK": 0.01}, {"member": "Ta", "note": "It takes the site Zn 4a, beside 6 O. It lowers its site's symmetry to the point group 1. In HSE06, r²SCAN, TASK and LAK it has a moment. In r²SCAN, TASK and LAK its carriers are neither clearly free nor clearly bound. In HSE06, r²SCAN, TASK and LAK a band edge isn't well defined."}, {"member": "W", "note": "It takes the site Zn 4a, beside 6 O. In HSE06, r²SCAN, TASK and LAK it has a moment.", "HSE06": -0.057, "r²SCAN": 0.034, "TASK": 0.032, "LAK": 0.023}], "agreement": {"margin": 0.01, "all methods": {"on_each_member's_sign": {"agree": 4, "disagree": 4, "too_close_to_tell": 3}, "on_each_pair's_order": {"agree": 45, "disagree": 5, "too_close_to_tell": 5}}, "r²SCAN against HSE06": {"on_each_member's_sign": {"agree": 4, "disagree": 4, "too_close_to_tell": 3}, "on_each_pair's_order": {"agree": 46, "disagree": 4, "too_close_to_tell": 5}, "mean_difference": 0.175, "mean_absolute_difference_as_percent_of_the_mean_size": 95.0, "mean_absolute_difference_in_changes_between_members_as_percent_of_their_mean_size": 27.3}, "TASK against HSE06": {"on_each_member's_sign": {"agree": 7, "disagree": 3, "too_close_to_tell": 1}, "on_each_pair's_order": {"agree": 48, "disagree": 2, "too_close_to_tell": 5}, "mean_difference": 0.116, "mean_absolute_difference_as_percent_of_the_mean_size": 63.0, "mean_absolute_difference_in_changes_between_members_as_percent_of_their_mean_size": 24.1}, "LAK against HSE06": {"on_each_member's_sign": {"agree": 4, "disagree": 4, "too_close_to_tell": 3}, "on_each_pair's_order": {"agree": 45, "disagree": 5, "too_close_to_tell": 5}, "mean_difference": 0.178, "mean_absolute_difference_as_percent_of_the_mean_size": 96.7, "mean_absolute_difference_in_changes_between_members_as_percent_of_their_mean_size": 28.1}}}, {"quantity": "the change in the gap once the lattice is free, in eV", "methods_and_checks": ["Plane-wave PAW calculations in VASP 6.6.1 (our patched build) of ordered supercells with the undoped lattice, on r²SCAN's structures (with rVV10 in a layered host), with no spin–orbit coupling. Our own script unfolds their bands onto the host's. None of these functionals has the carriers' dynamical screening, which narrows a real doped crystal's gap, and only the hybrid has part of their exchange. The gap's narrowing by carriers missed our check: for Si in β-Ga₂O₃ and Zn in GaAs, HSE06 gave only about 12% of that inferred from measurements, and the meta-GGAs about 5%. It missed our check on the differences between one host's dopants. The array's shape matters. For 147 dopants in two shapes of cell, scaled to one concentration, r²SCAN's change of gap differed by a median of 0.012 eV (28% of it), and for one in ten by over 0.04 eV, or more than its own size. The edges are the host's own, at 0.56 of the way from Γ to Z and at Γ, and each is the mean of any states that the dopant splits, at one k-point of the cell. Its own states, a split-off one or another valley may lie further into the gap. To that is added the undoped host's change of gap, in r²SCAN, under the strain that would free the doped cell."], "members": [{"member": "Al", "note": "It takes the site Zn 4a, beside 6 O.", "HSE06": -0.176, "r²SCAN": -0.006, "TASK": -0.037, "LAK": -0.003}, {"member": "Si", "note": "It takes the site Zn 4c, beside 4 O. Another site or form lies close, and the other methods might prefer it.", "HSE06": -0.439, "r²SCAN": -0.171, "TASK": -0.245, "LAK": -0.165}, {"member": "Ti", "note": "It takes the site Zn 4a, beside 6 O. In HSE06, r²SCAN, TASK and LAK it has a moment. In HSE06, r²SCAN, TASK and LAK its effect on the Fermi level is uncertain. In TASK it mixes so much with the band that its mass is rough.", "HSE06": -0.096, "r²SCAN": 0.047, "TASK": 0.008, "LAK": 0.053}, {"member": "Ga", "note": "It takes the site Zn 4a, beside 6 O. Another site or form lies close, and the other methods might prefer it.", "HSE06": -0.213, "r²SCAN": -0.068, "TASK": -0.104, "LAK": -0.063}, {"member": "Ge", "note": "It takes the site Zn 4c, beside 4 O. Another site or form lies close, and the other methods might prefer it. In HSE06, r²SCAN, TASK and LAK a band edge isn't well defined."}, {"member": "Zr", "note": "It takes the site Zn 4a, beside 6 O. Another site or form lies close, and the other methods might prefer it.", "HSE06": -0.323, "r²SCAN": -0.093, "TASK": -0.165, "LAK": -0.081}, {"member": "Mo", "note": "It takes the site Zn 4a, beside 6 O. In HSE06, r²SCAN, TASK and LAK it has a moment.", "HSE06": -0.129, "r²SCAN": 0.024, "TASK": -0.029, "LAK": 0.027}, {"member": "In", "note": "It takes the site Zn 4a, beside 6 O. Another site or form lies close, and the other methods might prefer it.", "HSE06": -0.281, "r²SCAN": -0.135, "TASK": -0.178, "LAK": -0.126}, {"member": "Sb", "note": "It takes the site Zn 4c, beside 4 O. In HSE06, r²SCAN, TASK and LAK its effect on the Fermi level is uncertain.", "HSE06": 0.328, "r²SCAN": 0.528, "TASK": 0.341, "LAK": 0.508}, {"member": "Ce", "note": "It takes the site Zn 4c, beside 4 O. In HSE06, r²SCAN, TASK and LAK it has a moment.", "HSE06": -0.13, "r²SCAN": 0.016, "TASK": -0.023, "LAK": 0.028}, {"member": "Hf", "note": "It takes the site Zn 4a, beside 6 O. Another site or form lies close, and the other methods might prefer it.", "HSE06": -0.345, "r²SCAN": -0.11, "TASK": -0.184, "LAK": -0.101}, {"member": "Ta", "note": "It takes the site Zn 4a, beside 6 O. It lowers its site's symmetry to the point group 1. In HSE06, r²SCAN, TASK and LAK it has a moment. In r²SCAN, TASK and LAK its carriers are neither clearly free nor clearly bound. In HSE06, r²SCAN, TASK and LAK a band edge isn't well defined."}, {"member": "W", "note": "It takes the site Zn 4a, beside 6 O. In HSE06, r²SCAN, TASK and LAK it has a moment.", "HSE06": -0.129, "r²SCAN": -0.037, "TASK": -0.039, "LAK": -0.048}], "agreement": {"margin": 0.01, "all methods": {"on_each_member's_sign": {"agree": 7, "disagree": 3, "too_close_to_tell": 1}, "on_each_pair's_order": {"agree": 48, "disagree": 3, "too_close_to_tell": 4}}, "r²SCAN against HSE06": {"on_each_member's_sign": {"agree": 7, "disagree": 3, "too_close_to_tell": 1}, "on_each_pair's_order": {"agree": 49, "disagree": 3, "too_close_to_tell": 3}, "mean_difference": 0.175, "mean_absolute_difference_as_percent_of_the_mean_size": 74.5, "mean_absolute_difference_in_changes_between_members_as_percent_of_their_mean_size": 28.2}, "TASK against HSE06": {"on_each_member's_sign": {"agree": 10, "disagree": 0, "too_close_to_tell": 1}, "on_each_pair's_order": {"agree": 48, "disagree": 1, "too_close_to_tell": 6}, "mean_difference": 0.116, "mean_absolute_difference_as_percent_of_the_mean_size": 49.4, "mean_absolute_difference_in_changes_between_members_as_percent_of_their_mean_size": 24.8}, "LAK against HSE06": {"on_each_member's_sign": {"agree": 7, "disagree": 3, "too_close_to_tell": 1}, "on_each_pair's_order": {"agree": 49, "disagree": 3, "too_close_to_tell": 3}, "mean_difference": 0.178, "mean_absolute_difference_as_percent_of_the_mean_size": 75.8, "mean_absolute_difference_in_changes_between_members_as_percent_of_their_mean_size": 29.1}}}, {"quantity": "the Fermi level's depth into the conduction band, in eV", "methods_and_checks": ["Plane-wave PAW calculations in VASP 6.6.1 (our patched build) of ordered supercells with the undoped lattice, on r²SCAN's structures (with rVV10 in a layered host), with no spin–orbit coupling. Our own script unfolds their bands onto the host's. The rise of the absorption edge, or of the Fermi level over the valence edge, missed our check: for 10 donors in oxides and GaN, HSE06's was always above the measured one, by a median of 0.24 eV, or 82%, and the meta-GGAs' by 0.23 to 0.29 eV. It had the right order in 39 of the 41 pairs of one lab's samples that differ by over 0.05 eV. Between two shapes of cell, for 120 donors and acceptors in r²SCAN, the dopant's effect on the Fermi level differed by a median of 0.006 eV (2% of its depth), and for one in ten by over 0.04 eV (9%). Its effect on the mass differed by under 4% of the mass for nine in ten."], "members": [{"member": "Al", "note": "It takes the site Zn 4a, beside 6 O.", "HSE06": 1.411, "r²SCAN": 1.36, "TASK": 1.265, "LAK": 1.342}, {"member": "Si", "note": "It takes the site Zn 4c, beside 4 O. Another site or form lies close, and the other methods might prefer it.", "HSE06": 2.011, "r²SCAN": 1.877, "TASK": 1.769, "LAK": 1.866}, {"member": "Ti", "note": "It takes the site Zn 4a, beside 6 O. In HSE06, r²SCAN, TASK and LAK it has a moment. In HSE06, r²SCAN, TASK and LAK its effect on the Fermi level is uncertain. In TASK it mixes so much with the band that its mass is rough.", "HSE06": 1.388, "r²SCAN": 1.351, "TASK": 1.252, "LAK": 1.327}, {"member": "Ga", "note": "It takes the site Zn 4a, beside 6 O. Another site or form lies close, and the other methods might prefer it.", "HSE06": 1.436, "r²SCAN": 1.387, "TASK": 1.294, "LAK": 1.366}, {"member": "Zr", "note": "It takes the site Zn 4a, beside 6 O. Another site or form lies close, and the other methods might prefer it.", "HSE06": 1.952, "r²SCAN": 1.814, "TASK": 1.706, "LAK": 1.798}, {"member": "Mo", "note": "It takes the site Zn 4a, beside 6 O. In HSE06, r²SCAN, TASK and LAK it has a moment.", "HSE06": 1.39, "r²SCAN": 1.329, "TASK": 1.249, "LAK": 1.316}, {"member": "In", "note": "It takes the site Zn 4a, beside 6 O. Another site or form lies close, and the other methods might prefer it.", "HSE06": 1.435, "r²SCAN": 1.386, "TASK": 1.296, "LAK": 1.363}, {"member": "Sb", "note": "It takes the site Zn 4c, beside 4 O. In HSE06, r²SCAN, TASK and LAK its effect on the Fermi level is uncertain.", "HSE06": 0.95, "r²SCAN": 0.846, "TASK": 0.876, "LAK": 0.859}, {"member": "Ce", "note": "It takes the site Zn 4c, beside 4 O. In HSE06, r²SCAN, TASK and LAK it has a moment.", "HSE06": 1.375, "r²SCAN": 1.308, "TASK": 1.222, "LAK": 1.287}, {"member": "Hf", "note": "It takes the site Zn 4a, beside 6 O. Another site or form lies close, and the other methods might prefer it.", "HSE06": 1.974, "r²SCAN": 1.838, "TASK": 1.736, "LAK": 1.828}, {"member": "W", "note": "It takes the site Zn 4a, beside 6 O. In HSE06, r²SCAN, TASK and LAK it has a moment.", "HSE06": 1.38, "r²SCAN": 1.386, "TASK": 1.247, "LAK": 1.381}], "agreement": {"margin": 0.03, "all methods": {"on_each_member's_sign": {"agree": 11, "disagree": 0}, "on_each_pair's_order": {"agree": 40, "disagree": 1, "too_close_to_tell": 14}}, "r²SCAN against HSE06": {"on_each_member's_sign": {"agree": 11, "disagree": 0}, "on_each_pair's_order": {"agree": 40, "disagree": 0, "too_close_to_tell": 15}, "mean_difference": -0.0745, "mean_absolute_difference_as_percent_of_the_mean_size": 5.0, "mean_absolute_difference_in_changes_between_members_as_percent_of_their_mean_size": 15.7}, "TASK against HSE06": {"on_each_member's_sign": {"agree": 11, "disagree": 0}, "on_each_pair's_order": {"agree": 42, "disagree": 0, "too_close_to_tell": 13}, "mean_difference": -0.163, "mean_absolute_difference_as_percent_of_the_mean_size": 10.7, "mean_absolute_difference_in_changes_between_members_as_percent_of_their_mean_size": 17.1}, "LAK against HSE06": {"on_each_member's_sign": {"agree": 11, "disagree": 0}, "on_each_pair's_order": {"agree": 40, "disagree": 1, "too_close_to_tell": 14}, "mean_difference": -0.0881, "mean_absolute_difference_as_percent_of_the_mean_size": 5.8, "mean_absolute_difference_in_changes_between_members_as_percent_of_their_mean_size": 14.7}}}, {"quantity": "the electrons' optical mass, in free electron masses", "methods_and_checks": ["Plane-wave PAW calculations in VASP 6.6.1 (our patched build) of ordered supercells with the undoped lattice, on r²SCAN's structures (with rVV10 in a layered host), with no spin–orbit coupling. Our own script unfolds their bands onto the host's. The masses missed our check against measured plasma energies: for 10 pairs of host and dopant, HSE06's median error was 32%, and the meta-GGAs' 19 to 34%. In HSE06, Mo in In₂O₃ got no mass, and counts as a miss. P in Ge was within 1%, Sn in In₂O₃ about 10% too light, C in GaAs 45% too heavy, and Nb in SrTiO₃ 65% too light. Two labs' masses for Al in ZnO themselves differ by a factor of 1.8. Between two shapes of cell, for 120 donors and acceptors in r²SCAN, the dopant's effect on the Fermi level differed by a median of 0.006 eV (2% of its depth), and for one in ten by over 0.04 eV (9%). Its effect on the mass differed by under 4% of the mass for nine in ten."], "members": [{"member": "Al", "note": "It takes the site Zn 4a, beside 6 O.", "HSE06": 0.447, "r²SCAN": 0.477, "TASK": 0.492, "LAK": 0.472}, {"member": "Si", "note": "It takes the site Zn 4c, beside 4 O. Another site or form lies close, and the other methods might prefer it.", "HSE06": 0.557, "r²SCAN": 0.611, "TASK": 0.638, "LAK": 0.593}, {"member": "Ti", "note": "It takes the site Zn 4a, beside 6 O. In HSE06, r²SCAN, TASK and LAK it has a moment. In HSE06, r²SCAN, TASK and LAK its effect on the Fermi level is uncertain. In TASK it mixes so much with the band that its mass is rough.", "HSE06": 0.453, "r²SCAN": 0.497, "TASK": 0.556, "LAK": 0.487}, {"member": "Ga", "note": "It takes the site Zn 4a, beside 6 O. Another site or form lies close, and the other methods might prefer it.", "HSE06": 0.438, "r²SCAN": 0.468, "TASK": 0.481, "LAK": 0.463}, {"member": "Zr", "note": "It takes the site Zn 4a, beside 6 O. Another site or form lies close, and the other methods might prefer it.", "HSE06": 0.582, "r²SCAN": 0.65, "TASK": 0.694, "LAK": 0.644}, {"member": "Mo", "note": "It takes the site Zn 4a, beside 6 O. In HSE06, r²SCAN, TASK and LAK it has a moment.", "HSE06": 0.454, "r²SCAN": 0.487, "TASK": 0.501, "LAK": 0.482}, {"member": "In", "note": "It takes the site Zn 4a, beside 6 O. Another site or form lies close, and the other methods might prefer it.", "HSE06": 0.437, "r²SCAN": 0.466, "TASK": 0.478, "LAK": 0.462}, {"member": "Sb", "note": "It takes the site Zn 4c, beside 4 O. In HSE06, r²SCAN, TASK and LAK its effect on the Fermi level is uncertain.", "HSE06": 0.501, "r²SCAN": 0.536, "TASK": 0.551, "LAK": 0.531}, {"member": "Ce", "note": "It takes the site Zn 4c, beside 4 O. In HSE06, r²SCAN, TASK and LAK it has a moment.", "HSE06": 0.441, "r²SCAN": 0.479, "TASK": 0.497, "LAK": 0.479}, {"member": "Hf", "note": "It takes the site Zn 4a, beside 6 O. Another site or form lies close, and the other methods might prefer it.", "HSE06": 0.57, "r²SCAN": 0.627, "TASK": 0.654, "LAK": 0.61}, {"member": "W", "note": "It takes the site Zn 4a, beside 6 O. In HSE06, r²SCAN, TASK and LAK it has a moment.", "HSE06": 0.452, "r²SCAN": 0.488, "TASK": 0.496, "LAK": 0.478}], "agreement": {"margin": 0.05, "all methods": {"on_each_member's_sign": {"agree": 11, "disagree": 0}, "on_each_pair's_order": {"agree": 28, "disagree": 0, "too_close_to_tell": 27}}, "r²SCAN against HSE06": {"on_each_member's_sign": {"agree": 11, "disagree": 0}, "on_each_pair's_order": {"agree": 28, "disagree": 0, "too_close_to_tell": 27}, "mean_difference": 0.0413, "mean_absolute_difference_as_percent_of_the_mean_size": 8.5, "mean_absolute_difference_in_changes_between_members_as_percent_of_their_mean_size": 23.4}, "TASK against HSE06": {"on_each_member's_sign": {"agree": 11, "disagree": 0}, "on_each_pair's_order": {"agree": 28, "disagree": 0, "too_close_to_tell": 27}, "mean_difference": 0.0642, "mean_absolute_difference_as_percent_of_the_mean_size": 13.2, "mean_absolute_difference_in_changes_between_members_as_percent_of_their_mean_size": 46.5}, "LAK against HSE06": {"on_each_member's_sign": {"agree": 11, "disagree": 0}, "on_each_pair's_order": {"agree": 28, "disagree": 0, "too_close_to_tell": 27}, "mean_difference": 0.0335, "mean_absolute_difference_as_percent_of_the_mean_size": 6.9, "mean_absolute_difference_in_changes_between_members_as_percent_of_their_mean_size": 18.1}}}, {"quantity": "the electrons' optical mass over that of the undoped host's rigid bands with as many, less one, in %", "methods_and_checks": ["Plane-wave PAW calculations in VASP 6.6.1 (our patched build) of ordered supercells with the undoped lattice, on r²SCAN's structures (with rVV10 in a layered host), with no spin–orbit coupling. Our own script unfolds their bands onto the host's. Between two shapes of cell, for 120 donors and acceptors in r²SCAN, the dopant's effect on the Fermi level differed by a median of 0.006 eV (2% of its depth), and for one in ten by over 0.04 eV (9%). Its effect on the mass differed by under 4% of the mass for nine in ten."], "members": [{"member": "Al", "note": "It takes the site Zn 4a, beside 6 O.", "HSE06": -1.0, "r²SCAN": 2.0, "TASK": 2.0, "LAK": 2.0}, {"member": "Si", "note": "It takes the site Zn 4c, beside 4 O. Another site or form lies close, and the other methods might prefer it.", "HSE06": -1.0, "r²SCAN": 5.0, "TASK": 4.0, "LAK": 4.0}, {"member": "Ti", "note": "It takes the site Zn 4a, beside 6 O. In HSE06, r²SCAN, TASK and LAK it has a moment. In HSE06, r²SCAN, TASK and LAK its effect on the Fermi level is uncertain. In TASK it mixes so much with the band that its mass is rough.", "HSE06": 0.0, "r²SCAN": 6.0, "TASK": 15.0, "LAK": 5.0}, {"member": "Ga", "note": "It takes the site Zn 4a, beside 6 O. Another site or form lies close, and the other methods might prefer it.", "HSE06": -3.0, "r²SCAN": 0.0, "TASK": 0.0, "LAK": 0.0}, {"member": "Zr", "note": "It takes the site Zn 4a, beside 6 O. Another site or form lies close, and the other methods might prefer it.", "HSE06": 4.0, "r²SCAN": 11.0, "TASK": 13.0, "LAK": 13.0}, {"member": "Mo", "note": "It takes the site Zn 4a, beside 6 O. In HSE06, r²SCAN, TASK and LAK it has a moment.", "HSE06": 1.0, "r²SCAN": 4.0, "TASK": 4.0, "LAK": 4.0}, {"member": "In", "note": "It takes the site Zn 4a, beside 6 O. Another site or form lies close, and the other methods might prefer it.", "HSE06": -3.0, "r²SCAN": 0.0, "TASK": -1.0, "LAK": 0.0}, {"member": "Sb", "note": "It takes the site Zn 4c, beside 4 O. In HSE06, r²SCAN, TASK and LAK its effect on the Fermi level is uncertain.", "HSE06": 11.0, "r²SCAN": 15.0, "TASK": 14.0, "LAK": 15.0}, {"member": "Ce", "note": "It takes the site Zn 4c, beside 4 O. In HSE06, r²SCAN, TASK and LAK it has a moment.", "HSE06": -2.0, "r²SCAN": 3.0, "TASK": 3.0, "LAK": 3.0}, {"member": "Hf", "note": "It takes the site Zn 4a, beside 6 O. Another site or form lies close, and the other methods might prefer it.", "HSE06": 2.0, "r²SCAN": 7.0, "TASK": 7.0, "LAK": 7.0}, {"member": "W", "note": "It takes the site Zn 4a, beside 6 O. In HSE06, r²SCAN, TASK and LAK it has a moment.", "HSE06": 0.0, "r²SCAN": 4.0, "TASK": 3.0, "LAK": 3.0}], "agreement": {"margin": 8.0, "all methods": {"on_each_member's_sign": {"agree": 1, "disagree": 0, "too_close_to_tell": 10}, "on_each_pair's_order": {"agree": 7, "disagree": 0, "too_close_to_tell": 48}}, "r²SCAN against HSE06": {"on_each_member's_sign": {"agree": 1, "disagree": 0, "too_close_to_tell": 10}, "on_each_pair's_order": {"agree": 8, "disagree": 0, "too_close_to_tell": 47}, "mean_difference": 4.45, "mean_absolute_difference_as_percent_of_the_mean_size": null, "mean_absolute_difference_in_changes_between_members_as_percent_of_their_mean_size": null}, "TASK against HSE06": {"on_each_member's_sign": {"agree": 1, "disagree": 0, "too_close_to_tell": 10}, "on_each_pair's_order": {"agree": 7, "disagree": 0, "too_close_to_tell": 48}, "mean_difference": 5.09, "mean_absolute_difference_as_percent_of_the_mean_size": null, "mean_absolute_difference_in_changes_between_members_as_percent_of_their_mean_size": null}, "LAK against HSE06": {"on_each_member's_sign": {"agree": 1, "disagree": 0, "too_close_to_tell": 10}, "on_each_pair's_order": {"agree": 8, "disagree": 0, "too_close_to_tell": 47}, "mean_difference": 4.36, "mean_absolute_difference_as_percent_of_the_mean_size": null, "mean_absolute_difference_in_changes_between_members_as_percent_of_their_mean_size": null}}}, {"quantity": "the rise of the vertical absorption edge with electrons, at the undoped lattice, in eV", "methods_and_checks": ["Plane-wave PAW calculations in VASP 6.6.1 (our patched build) of ordered supercells with the undoped lattice, on r²SCAN's structures (with rVV10 in a layered host), with no spin–orbit coupling. Our own script unfolds their bands onto the host's. None of these functionals has the carriers' dynamical screening, which narrows a real doped crystal's gap, and only the hybrid has part of their exchange. The rise of the absorption edge, or of the Fermi level over the valence edge, missed our check: for 10 donors in oxides and GaN, HSE06's was always above the measured one, by a median of 0.24 eV, or 82%, and the meta-GGAs' by 0.23 to 0.29 eV. It had the right order in 39 of the 41 pairs of one lab's samples that differ by over 0.05 eV."], "members": [{"member": "Al", "note": "It takes the site Zn 4a, beside 6 O.", "HSE06": 1.237, "r²SCAN": 1.351, "TASK": 1.223, "LAK": 1.336}, {"member": "Si", "note": "It takes the site Zn 4c, beside 4 O. Another site or form lies close, and the other methods might prefer it.", "HSE06": 1.602, "r²SCAN": 1.732, "TASK": 1.548, "LAK": 1.728}, {"member": "Ti", "note": "It takes the site Zn 4a, beside 6 O. In HSE06, r²SCAN, TASK and LAK it has a moment. In HSE06, r²SCAN, TASK and LAK its effect on the Fermi level is uncertain. In TASK it mixes so much with the band that its mass is rough.", "HSE06": 1.329, "r²SCAN": 1.43, "TASK": 1.29, "LAK": 1.412}, {"member": "Ga", "note": "It takes the site Zn 4a, beside 6 O. Another site or form lies close, and the other methods might prefer it.", "HSE06": 1.247, "r²SCAN": 1.337, "TASK": 1.207, "LAK": 1.322}, {"member": "Zr", "note": "It takes the site Zn 4a, beside 6 O. Another site or form lies close, and the other methods might prefer it.", "HSE06": 1.741, "r²SCAN": 1.829, "TASK": 1.647, "LAK": 1.827}, {"member": "Mo", "note": "It takes the site Zn 4a, beside 6 O. In HSE06, r²SCAN, TASK and LAK it has a moment.", "HSE06": 1.311, "r²SCAN": 1.403, "TASK": 1.267, "LAK": 1.392}, {"member": "In", "note": "It takes the site Zn 4a, beside 6 O. Another site or form lies close, and the other methods might prefer it.", "HSE06": 1.229, "r²SCAN": 1.32, "TASK": 1.186, "LAK": 1.308}, {"member": "Sb", "note": "It takes the site Zn 4c, beside 4 O. In HSE06, r²SCAN, TASK and LAK its effect on the Fermi level is uncertain.", "HSE06": 1.386, "r²SCAN": 1.477, "TASK": 1.319, "LAK": 1.47}, {"member": "Ce", "note": "It takes the site Zn 4c, beside 4 O. In HSE06, r²SCAN, TASK and LAK it has a moment.", "HSE06": 1.374, "r²SCAN": 1.451, "TASK": 1.323, "LAK": 1.442}, {"member": "Hf", "note": "It takes the site Zn 4a, beside 6 O. Another site or form lies close, and the other methods might prefer it.", "HSE06": 1.735, "r²SCAN": 1.831, "TASK": 1.653, "LAK": 1.832}, {"member": "W", "note": "It takes the site Zn 4a, beside 6 O. In HSE06, r²SCAN, TASK and LAK it has a moment.", "HSE06": 1.307, "r²SCAN": 1.403, "TASK": 1.261, "LAK": 1.387}], "agreement": {"margin": 0.03, "all methods": {"on_each_member's_sign": {"agree": 11, "disagree": 0}, "on_each_pair's_order": {"agree": 45, "disagree": 0, "too_close_to_tell": 10}}, "r²SCAN against HSE06": {"on_each_member's_sign": {"agree": 11, "disagree": 0}, "on_each_pair's_order": {"agree": 46, "disagree": 0, "too_close_to_tell": 9}, "mean_difference": 0.0969, "mean_absolute_difference_as_percent_of_the_mean_size": 6.9, "mean_absolute_difference_in_changes_between_members_as_percent_of_their_mean_size": 7.1}, "TASK against HSE06": {"on_each_member's_sign": {"agree": 11, "disagree": 0}, "on_each_pair's_order": {"agree": 46, "disagree": 0, "too_close_to_tell": 9}, "mean_difference": -0.0522, "mean_absolute_difference_as_percent_of_the_mean_size": 3.7, "mean_absolute_difference_in_changes_between_members_as_percent_of_their_mean_size": 11.7}, "LAK against HSE06": {"on_each_member's_sign": {"agree": 11, "disagree": 0}, "on_each_pair's_order": {"agree": 46, "disagree": 0, "too_close_to_tell": 9}, "mean_difference": 0.0871, "mean_absolute_difference_as_percent_of_the_mean_size": 6.2, "mean_absolute_difference_in_changes_between_members_as_percent_of_their_mean_size": 7.8}}}, {"quantity": "the lattice's mean linear strain over the dopants' density, in Å³", "methods_and_checks": [{"for": ["Al", "Si", "Ti", "Ga", "Ge", "Zr", "Mo", "In", "Sb", "Ce", "Hf", "W"], "about": "r²SCAN in VASP 6.6.1 (our patched build): the stress of an ordered supercell, relaxed at the undoped lattice, over the host's stiffness. Against measured lattices, for 17 dopants in Si, Ge, diamond, GaAs, GaSb and two oxides, the median error in the strain over the dopants' density was 0.25 Å³, or 9%, with every sign right, which passed our check. In those oxides, Nb's in SrTiO₃ was 1% too large, and Sn's in In₂O₃ 37% too small. It has no layered host."}, {"for": ["Ta"], "about": "r²SCAN in VASP 6.6.1 (our patched build): the stress of an ordered supercell, relaxed at the undoped lattice, over the host's stiffness. Against measured lattices, for 17 dopants in Si, Ge, diamond, GaAs, GaSb and two oxides, the median error in the strain over the dopants' density was 0.25 Å³, or 9%, with every sign right, which passed our check. In those oxides, Nb's in SrTiO₃ was 1% too large, and Sn's in In₂O₃ 37% too small. It has no layered host. "}], "members": [{"member": "Al", "note": "It takes the site Zn 4a, beside 6 O.", "r²SCAN": -0.09}, {"member": "Si", "note": "It takes the site Zn 4c, beside 4 O. Another site or form lies close, and the other methods might prefer it.", "r²SCAN": 1.7}, {"member": "Ti", "note": "It takes the site Zn 4a, beside 6 O. In HSE06, r²SCAN, TASK and LAK it has a moment. In HSE06, r²SCAN, TASK and LAK its effect on the Fermi level is uncertain. In TASK it mixes so much with the band that its mass is rough.", "r²SCAN": 2.2}, {"member": "Ga", "note": "It takes the site Zn 4a, beside 6 O. Another site or form lies close, and the other methods might prefer it.", "r²SCAN": 1.15}, {"member": "Ge", "note": "It takes the site Zn 4c, beside 4 O. Another site or form lies close, and the other methods might prefer it. In HSE06, r²SCAN, TASK and LAK a band edge isn't well defined.", "r²SCAN": 2.82}, {"member": "Zr", "note": "It takes the site Zn 4a, beside 6 O. Another site or form lies close, and the other methods might prefer it.", "r²SCAN": 6.0}, {"member": "Mo", "note": "It takes the site Zn 4a, beside 6 O. In HSE06, r²SCAN, TASK and LAK it has a moment.", "r²SCAN": 3.39}, {"member": "In", "note": "It takes the site Zn 4a, beside 6 O. Another site or form lies close, and the other methods might prefer it.", "r²SCAN": 3.92}, {"member": "Sb", "note": "It takes the site Zn 4c, beside 4 O. In HSE06, r²SCAN, TASK and LAK its effect on the Fermi level is uncertain.", "r²SCAN": 5.48}, {"member": "Ce", "note": "It takes the site Zn 4c, beside 4 O. In HSE06, r²SCAN, TASK and LAK it has a moment.", "r²SCAN": 6.82}, {"member": "Hf", "note": "It takes the site Zn 4a, beside 6 O. Another site or form lies close, and the other methods might prefer it.", "r²SCAN": 5.64}, {"member": "Ta", "note": "It takes the site Zn 4a, beside 6 O. It lowers its site's symmetry to the point group 1. In HSE06, r²SCAN, TASK and LAK it has a moment. In r²SCAN, TASK and LAK its carriers are neither clearly free nor clearly bound. In HSE06, r²SCAN, TASK and LAK a band edge isn't well defined.", "r²SCAN": 3.62}, {"member": "W", "note": "It takes the site Zn 4a, beside 6 O. In HSE06, r²SCAN, TASK and LAK it has a moment.", "r²SCAN": 3.66}]}, {"quantity": "the scattering potential for electrons, in eV Å³", "methods_and_checks": ["Plane-wave PAW calculations in VASP 6.6.1 (our patched build) of ordered supercells with the undoped lattice, on r²SCAN's structures (with rVV10 in a layered host), with no spin–orbit coupling. Our own script unfolds their bands onto the host's. The array folds host states near the conduction edge onto each other, and the dopant's self-consistent potential mixes them. The scattering potential is the root-mean-square matrix element between those that first become nearly level, about 1.69 eV from the edge and 0.81 Å⁻¹ apart, times the cell's volume. Where a second band is nearly level at the same wavevector, the mean includes the element with it too, which may be zero by symmetry. In the Born approximation the rate of scattering between them goes as its square. It isn't a mobility, and says nothing of scattering between other states. It's left out where the dopant mixes them strongly with further levels. It hasn't been checked against measurements."], "members": [{"member": "Al", "note": "It takes the site Zn 4a, beside 6 O.", "HSE06": 12.0, "r²SCAN": 10.0, "TASK": 13.0, "LAK": 10.0}, {"member": "Si", "note": "It takes the site Zn 4c, beside 4 O. Another site or form lies close, and the other methods might prefer it.", "HSE06": 11.0, "r²SCAN": 4.0, "TASK": 9.0, "LAK": 3.0}, {"member": "Ti", "note": "It takes the site Zn 4a, beside 6 O. In HSE06, r²SCAN, TASK and LAK it has a moment. In HSE06, r²SCAN, TASK and LAK its effect on the Fermi level is uncertain. In TASK it mixes so much with the band that its mass is rough.", "HSE06": 13.0, "r²SCAN": 13.0, "LAK": 13.0}, {"member": "Ga", "note": "It takes the site Zn 4a, beside 6 O. Another site or form lies close, and the other methods might prefer it.", "HSE06": 22.0, "r²SCAN": 19.0, "TASK": 22.0, "LAK": 19.0}, {"member": "Zr", "note": "It takes the site Zn 4a, beside 6 O. Another site or form lies close, and the other methods might prefer it.", "HSE06": 36.0, "r²SCAN": 26.0, "TASK": 33.0, "LAK": 26.0}, {"member": "Mo", "note": "It takes the site Zn 4a, beside 6 O. In HSE06, r²SCAN, TASK and LAK it has a moment.", "HSE06": 12.0, "r²SCAN": 11.0, "TASK": 13.0, "LAK": 10.0}, {"member": "In", "note": "It takes the site Zn 4a, beside 6 O. Another site or form lies close, and the other methods might prefer it.", "HSE06": 43.0, "r²SCAN": 35.0, "TASK": 41.0, "LAK": 36.0}, {"member": "Sb", "note": "It takes the site Zn 4c, beside 4 O. In HSE06, r²SCAN, TASK and LAK its effect on the Fermi level is uncertain.", "HSE06": 160.0, "r²SCAN": 150.0, "TASK": 150.0, "LAK": 160.0}, {"member": "Ce", "note": "It takes the site Zn 4c, beside 4 O. In HSE06, r²SCAN, TASK and LAK it has a moment.", "HSE06": 2.0, "r²SCAN": 9.0, "TASK": 11.0}, {"member": "Hf", "note": "It takes the site Zn 4a, beside 6 O. Another site or form lies close, and the other methods might prefer it.", "HSE06": 36.0, "r²SCAN": 25.0, "TASK": 29.0, "LAK": 24.0}, {"member": "W", "note": "It takes the site Zn 4a, beside 6 O. In HSE06, r²SCAN, TASK and LAK it has a moment.", "HSE06": 12.0, "r²SCAN": 11.0, "TASK": 13.0, "LAK": 9.0}], "agreement": {"margin": 10.0, "all methods": {"on_each_member's_sign": {"agree": 6, "disagree": 0, "too_close_to_tell": 5}, "on_each_pair's_order": {"agree": 30, "disagree": 0, "too_close_to_tell": 25}}, "r²SCAN against HSE06": {"on_each_member's_sign": {"agree": 8, "disagree": 0, "too_close_to_tell": 3}, "on_each_pair's_order": {"agree": 30, "disagree": 0, "too_close_to_tell": 25}, "mean_difference": -4.18, "mean_absolute_difference_as_percent_of_the_mean_size": 16.7, "mean_absolute_difference_in_changes_between_members_as_percent_of_their_mean_size": 16.8}, "TASK against HSE06": {"on_each_member's_sign": {"agree": 8, "disagree": 0, "too_close_to_tell": 2}, "on_each_pair's_order": {"agree": 28, "disagree": 0, "too_close_to_tell": 17}, "mean_difference": -1.2, "mean_absolute_difference_as_percent_of_the_mean_size": 10.4, "mean_absolute_difference_in_changes_between_members_as_percent_of_their_mean_size": 14.0}, "LAK against HSE06": {"on_each_member's_sign": {"agree": 6, "disagree": 0, "too_close_to_tell": 4}, "on_each_pair's_order": {"agree": 26, "disagree": 0, "too_close_to_tell": 19}, "mean_difference": -4.7, "mean_absolute_difference_as_percent_of_the_mean_size": 13.2, "mean_absolute_difference_in_changes_between_members_as_percent_of_their_mean_size": 12.7}}}]}